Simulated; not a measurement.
{"formula": "V3Mn2Al3", "space_group": "Immm", "property": "plasma frequency and Fermi velocity", "method": {"name": "r²SCAN", "program": "The DFT code and BoltzTraP2 26.3.1", "known_error": "In our tests on 28 metals, its plasma frequencies missed the measured ones by 13% in the median and were mostly too high, most of all in the magnets Fe and FeSn, at 1.7 and 2.6 times the measured."}, "notes": ["BoltzTraP2 interpolated the bands from 766 irreducible k-points. The sums over the Fermi surface are at 300 K, without spin–orbit coupling. The plasma frequency is Drude's, unscreened. All electrons are taken to have one mean free path λ, which isn't calculated. Correlations that make electrons heavier are left out.", "These are the figures of the magnetic order that is given, and can change much with that order.", "The remaining notes are on the crystal's structure and ground state.", "r²SCAN can give a metal moments that are too large, or that the real one lacks, and can choose the wrong order.", "r²SCAN's large moments on V made several metals' volumes over 5% too large in our tests."], "values": {"plasma_frequency_eV": 3.42, "rms_fermi_velocity_1e5_m_per_s": 3.84, "resistivity_times_mean_free_path_1e-16_ohm_m2": 16.9, "lowest_plasma_frequency_eV": 2.02, "highest_plasma_frequency_eV": 4.03, "resistivity_times_mean_free_path_along_best_axis_1e-16_ohm_m2": 12.7, "resistivity_times_mean_free_path_along_worst_axis_1e-16_ohm_m2": 42.1, "spin_polarisation_of_current_percent": 19}, "structure": {"cell": {"a": 4.164, "b": 4.242, "c": 12.692}, "sites": [["V", "2a", 0, 0, 0], ["V", "4j", 0.5, 0, 0.1321], ["Mn", "4i", 0, 0, 0.2477], ["Al", "2c", 0.5, 0.5, 0], ["Al", "4j", 0.5, 0, 0.3673]], "relaxed_in": "r²SCAN", "starting_structure": "a calculated one from the Alexandria database"}, "ground_state": {"method": "r²SCAN", "program": "dft", "energy_above_hull_meV_per_atom": 34, "magnetic_order": "ferrimagnetic"}, "notes_on_the_results": {"notes": ["The plasma frequency is 4.03 eV along b, 3.85 along a and 2.02 along c, with a root mean square of 3.42.", "The resistivity times λ is 12.7 × 10⁻¹⁶ Ω m² along b, 13.4 along a and 42.1 along c, with a harmonic mean of 16.9.", "The mean plasma frequency is 2.64 eV for the majority spin and 2.18 eV for the minority spin, which add in squares. In these sums the two spins have 0.22 and 0.20 states per eV and atom, with root-mean-square velocities of 4.09 and 3.53 × 10⁵ m/s. With one relaxation time, the current's spin polarisation is 19%, in favour of the majority spin."]}, "run_times": {"this_property": ["r²SCAN single point with band energies, 5 runs (8 atoms, 768 k-points, spin-polarised): from 12 s (bands at 112 k-points) to 31 s (bands at 306 k-points) on 16 vCPUs, summing to 1.7 min.", "BoltzTraP2, band interpolation and Boltzmann transport, 3 runs (8 atoms, 7 bands): from 5 s (112 irreducible k-points) to 8 s (766 irreducible k-points) on 4 vCPUs (AMD EPYC), summing to 19 s.", "Together these used 28 vCPU-minutes."]}}